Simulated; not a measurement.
{"formula": "Mg3In2Sn3", "space_group": "Immm", "property": "band gap", "method": {"name": "HSE06, without phonons or spin–orbit coupling", "program": "dft", "known_error": "In our tests HSE06 closed several narrow gaps, of up to 0.3 eV, and an optical one of 0.75 eV. A zero can also be false where the real crystal has a lower symmetry."}, "notes": ["The remaining notes are on the crystal's structure and ground state.", "r²SCAN puts grey tin, the reference for Sn, about 0.1 eV per atom too far below white tin, the metal (against the real difference in Mehl et al., arXiv:2010.07168). So a metal's formation energy can be about 0.1 eV too high for each Sn atom, as our fit to measured intermetallics also finds, with a wide scatter. That changes its energy above the hull only where elemental Sn is a competing phase."], "values": {"band_gap_eV": 0.0, "band_gap_with_spin_orbit_eV": null}, "structure": {"cell": {"a": 4.366, "b": 4.39, "c": 20.102}, "sites": [["Mg", "2a", 0, 0, 0], ["Mg", "4j", 0.5, 0, 0.3741], ["In", "4i", 0, 0, 0.2546], ["Sn", "2c", 0.5, 0.5, 0], ["Sn", "4j", 0.5, 0, 0.1184]], "relaxed_in": "r²SCAN", "starting_structure": "a calculated one from the Alexandria database"}, "ground_state": {"method": "r²SCAN", "program": "dft", "energy_above_hull_meV_per_atom": 96, "band_gap_eV": 0.0, "band_gap_with_spin_orbit_eV": 0.0, "magnetic_order": "none"}, "notes_on_the_results": {"notes": ["HSE06 with spin–orbit coupling wasn't run, since so plain a metal would have no gap with it either."]}, "run_times": {"this_property": ["HSE06 single point with band energies (8 atoms, 72 k-points, bands at 9 k-points): 25 s on 16 vCPUs (AMD EPYC)."]}}